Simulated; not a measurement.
{"formula": "Nb2CuZn", "space_group": "P4/mmm", "property": "electric field gradients and quadrupole couplings", "method": {"name": "r²SCAN", "program": "dft", "known_error": "In our tests on 74 crystals, 83 quadrupole couplings of various elements lay typically 10% from the measured ones, and within 25% four times in five, though small ones can be far off."}, "notes": ["The gradients are for atoms at rest. Vzz is the tensor's principal value of largest size. A coupling is the size of eQVzz/h, for the isotope's tabulated quadrupole moment Q (Stone, IAEA, INDC(NDS)-0833, 2021)."], "caution": "Some of these results are doubtful; see the notes after them.", "structure": {"cell": {"a": 2.803, "c": 7.802}, "sites": [["Nb", "2g", 0, 0, 0.245], ["Cu", "1c", 0.5, 0.5, 0], ["Zn", "1d", 0.5, 0.5, 0.5]], "relaxed_in": "r²SCAN", "starting_structure": "a calculated one from the Alexandria database"}, "values": {"sites": {"Nb": {"Vzz_1e21_V_per_m2": 3.96, "asymmetry": 0.0, "isotope": "93Nb", "quadrupole_coupling_size_MHz": 30.6, "highest_NQR_line_MHz": 5.1}, "Cu": {"Vzz_1e21_V_per_m2": -3.09, "asymmetry": 0.0, "Vzz_axis": "along c", "isotope": "63Cu", "quadrupole_coupling_size_MHz": 16.4, "highest_NQR_line_MHz": 8.22}, "Zn": {"Vzz_1e21_V_per_m2": -3.24, "asymmetry": 0.0, "isotope": "67Zn", "quadrupole_coupling_size_MHz": 9.56, "highest_NQR_line_MHz": 2.87}}}, "ground_state": {"method": "r²SCAN", "program": "dft", "energy_above_hull_meV_per_atom": 84, "magnetic_order": "none"}, "notes_on_the_results": {"notes": ["By Löwdin's projections, Cu's d orbitals hold 9.63 electrons, and dxy + dx²−y² − (dxz + dyz)/2 − dz² is +0.02, with z along the axis of Vzz. These counts move charge from anions to cations, so they compare only between sites with like neighbours, and to about 0.03 electron. A positive imbalance makes Vzz more positive, but uneven p orbitals, which aren't counted, often outweigh it.", "At Nb and Zn, a coarser mesh of k-points may change the gradient by up to a quarter, or by 0.04 × 10²¹ V/m² where it is small."]}, "run_times": {"this_property": ["r²SCAN single point with electric field gradients (4 atoms, 15,680 k-points): 19 s on 16 vCPUs (AMD EPYC).", "r²SCAN single point with electric field gradients (4 atoms, 6,174 k-points): 27 s on 4 vCPUs (AMD EPYC).", "r²SCAN single point (4 atoms, 3,468 k-points): 20 s on 4 vCPUs (AMD EPYC).", "Together these used 8.2 vCPU-minutes."]}}